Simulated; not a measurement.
{"material": "amorphous As₃₃S₃₉Se₂₈", "family": "infrared chalcogenide glasses", "design": {"base": "Se", "second": "As", "second_percent": 33, "third": "S", "third_percent": 39, "fourth": null, "fourth_percent": 0}, "nominal_atomic_percent": {"As": 33.0, "S": 39.0, "Se": 28.0}, "method": "One cell of this glass, which learned potentials quenched from the melt and DFT then relaxed. One cell's values scatter about the glass's. The melts were cooled under a load, which was chosen to bring six trial glasses near their measured densities. So fast a quench leaves more disorder than a real glass has, and the composition may really crystallise or unmix. VASP then calculated the cells in r²SCAN+rVV10 at one k-point, without spin. A cell counts as relaxed if no force is over 0.15 eV/Å. A learned potential proposes how the ions follow a strain or a field, and directions in which it slides are pinned. That can leave one cell's modulus a fifth too high. The moduli are Voigt's averages, an upper bound. Neighbours are counted within 0.4 Å of the sum of their covalent radii but not across four-membered rings, and their means are over the atoms. The mean bond length averages each kind of bond's median. The formation energy is from the elements' crystals and molecules, whose runs had their own cutoff and k-meshes, with no correction. The electrons' responses are plain r²SCAN's. The spectrum is of independent electrons on a finer mesh, with the empty bands raised by HSE06's shift. Tauc's line is fitted where α is 100,000 to 400,000 per cm. The index is at 1550 nm, from that spectrum alone. The index leaves out the defects' absorption, below the Tauc gap or under 0.25 eV in r²SCAN. A nearly gapless cell's index can be a fifth from the others'.", "check_against_measurements": {"summary": "Against measurements on chalcogenide films and glasses, this method's mean error, and its root-mean-square error in a change, were: density 3% low and 4% (32 cases, and 1 with no value); Young's modulus 14% low and 20% (32 cases); index 7% high and 11% (18 cases); dielectric constant κ 4% high and 24% (8 cases, and 2 with no value); Tauc gap 22% low and 29% (27 cases). Over amorphous materials of all sorts, they were 1% high and 2% for 50 bond lengths, and 1% high and 13% for 53 coordination numbers. Between like materials the Tauc gap did no better than predicting no change. There were too few cases to judge dielectric constant κ. No formation energy or thermal conductivity was compared.", "properties": {"density": {"bar": "met", "least_change_taken_as_resolved": "10%"}, "Young's modulus": {"bar": "missed, with an error in a change of 20%, against a bar of 13% and 44% for predicting no change", "least_change_taken_as_resolved": "22%"}, "refractive index": {"bar": "missed, with an error in a change of 11%, against a bar of 3.5% and 22% for predicting no change", "least_change_taken_as_resolved": "13%"}, "mean bond length": {"bar": "missed, with an error in a change of 2.7% among films, against a bar of 2% and 22% for predicting no change", "least_change_taken_as_resolved": "4%"}, "mean coordination number": {"bar": "missed, with an error in a change of 13% (15% among films), against a bar of 10% and 69% for predicting no change", "least_change_taken_as_resolved": "17%"}}, "failed": {"Tauc gap, between like materials": "an error in a change of 29%, against a bar of 9% and 24% for predicting no change"}}, "atoms_in_the_cell": {"As": 32, "S": 38, "Se": 27}, "density_g_per_cm3": 3.554, "youngs_modulus_gpa": 13.586, "mean_coordination": 2.351, "mean_bond_length_angstrom": 2.321, "formation_energy_ev_per_atom": -0.023, "static_dielectric_constant": 8.712, "refractive_index": 2.557, "tauc_gap_ev": 1.763, "bulk_modulus_gpa": 11.093, "shear_modulus_gpa": 5.242, "electronic_dielectric_constant": 6.779, "hse06_gap_between_levels_at_gamma_ev": 1.17, "failures": [], "structure_from_the_learned_potential": {"cubic_cell_side_angstrom": 13.851, "positions_angstrom": {"As": [[13.472, 1.188, 3.509], [6.342, 1.179, 1.1], [11.311, 5.91, 13.239], [8.36, 13.029, 3.364], [0.395, 4.316, 12.829], [4.673, 11.128, 9.929], [13.416, 8.11, 5.726], [10.46, 8.407, 7.593], [9.456, 0.204, 8.208], [2.301, 10.479, 7.266], [4.987, 12.948, 12.936], [12.439, 13.169, 0.619], [2.065, 7.076, 7.248], [12.422, 6.826, 10.01], [9.776, 8.193, 3.294], [2.762, 11.001, 0.68], [10.942, 3.36, 8.719], [12.727, 10.775, 11.573], [12.14, 13.307, 5.938], [9.897, 10.818, 0.937], [8.521, 3.978, 11.483], [2.887, 7.581, 1.885], [4.963, 5.276, 2.079], [6.843, 2.383, 7.214], [12.87, 10.937, 3.476], [4.129, 12.119, 6.686], [8.412, 10.498, 5.715], [4.897, 6.266, 5.361], [3.747, 1.403, 10.649], [12.003, 3.602, 1.893], [7.083, 8.213, 10.296], [0.835, 13.661, 11.903]], "S": [[13.435, 11.448, 5.638], [11.136, 7.562, 11.736], [3.86, 4.797, 4.029], [3.503, 13.005, 8.609], [11.328, 7.23, 5.905], [12.324, 8.79, 8.873], [1.57, 5.398, 11.206], [3.411, 11.893, 11.691], [9.537, 6.574, 8.728], [2.805, 8.731, 5.871], [4.014, 3.011, 12.309], [4.001, 3.097, 9.174], [13.419, 11.232, 13.701], [9.232, 3.085, 13.45], [3.78, 5.641, 7.234], [0.685, 6.15, 5.658], [6.289, 8.374, 8.134], [7.056, 11.323, 4.106], [10.694, 11.823, 11.58], [6.487, 0.594, 3.241], [6.967, 3.267, 5.116], [8.054, 0.48, 12.0], [1.452, 1.501, 10.547], [9.705, 4.913, 7.569], [5.687, 9.459, 11.493], [8.425, 12.575, 1.13], [6.92, 5.194, 5.798], [10.775, 12.352, 7.524], [2.822, 13.365, 5.241], [9.54, 10.425, 12.516], [3.14, 5.598, 0.769], [2.951, 1.993, 13.748], [13.805, 2.581, 6.729], [13.201, 3.682, 8.323], [12.141, 4.258, 11.895], [11.392, 1.487, 2.702], [13.772, 12.317, 10.299], [6.037, 6.15, 10.474]], "Se": [[13.373, 8.549, 3.355], [0.341, 3.408, 2.82], [4.429, 2.2, 7.216], [10.38, 1.991, 6.858], [0.629, 13.644, 1.81], [7.29, 2.048, 10.567], [11.219, 4.877, 3.755], [7.449, 0.046, 6.794], [0.057, 0.447, 7.339], [7.729, 3.242, 1.199], [4.177, 2.154, 1.712], [2.598, 8.783, 13.69], [13.553, 6.126, 0.422], [6.808, 10.475, 7.773], [2.501, 10.57, 3.055], [9.297, 5.818, 2.79], [3.072, 9.473, 9.311], [10.508, 11.06, 3.845], [6.844, 5.438, 12.391], [12.66, 0.901, 12.661], [5.265, 7.695, 2.316], [0.734, 7.404, 10.941], [8.085, 8.216, 5.082], [6.953, 12.499, 11.547], [8.529, 8.893, 1.345], [5.187, 11.295, 0.829], [3.786, 12.562, 3.449]]}}, "structure_relaxed_by_dft": {"cubic_cell_side_angstrom": 13.9, "positions_angstrom": {"As": [[13.592, 1.275, 3.544], [6.354, 1.159, 1.041], [11.444, 5.84, 13.295], [8.367, 13.238, 3.34], [0.578, 4.492, 12.732], [4.832, 11.005, 9.881], [13.361, 7.883, 5.907], [10.341, 8.228, 7.536], [9.297, 0.245, 8.215], [2.212, 10.285, 7.473], [4.949, 13.105, 12.96], [12.576, 13.267, 0.605], [2.054, 6.956, 7.188], [12.322, 6.931, 10.063], [9.725, 8.112, 3.054], [2.81, 11.105, 0.521], [10.921, 3.26, 8.813], [12.736, 10.873, 11.691], [12.124, 13.288, 6.128], [9.894, 10.925, 0.866], [8.542, 4.103, 11.649], [2.879, 7.722, 1.728], [5.062, 5.469, 1.996], [6.643, 2.338, 7.14], [12.817, 10.902, 3.838], [4.137, 11.717, 6.669], [8.616, 10.49, 5.52], [4.951, 6.336, 5.302], [3.786, 1.557, 10.686], [12.124, 3.575, 1.707], [7.33, 8.225, 10.856], [0.986, 13.667, 11.92]], "S": [[13.25, 11.273, 6.019], [11.02, 7.501, 11.861], [3.908, 4.929, 3.923], [4.113, 12.85, 8.601], [11.406, 6.792, 6.146], [11.957, 8.907, 8.993], [1.579, 5.726, 11.079], [3.533, 11.933, 11.649], [9.379, 6.483, 8.795], [2.732, 8.718, 5.907], [3.804, 3.244, 12.244], [3.903, 3.158, 9.078], [13.573, 11.313, 13.764], [9.326, 3.041, 13.497], [3.854, 5.639, 7.163], [0.715, 6.04, 5.559], [6.854, 8.545, 8.584], [7.157, 11.442, 4.081], [10.806, 12.122, 11.746], [6.384, 0.555, 3.188], [6.879, 3.287, 5.069], [8.095, 0.625, 11.97], [1.52, 1.38, 10.426], [9.541, 4.774, 7.742], [5.904, 9.704, 11.687], [8.487, 12.767, 1.096], [6.952, 5.205, 5.72], [10.638, 12.41, 7.631], [2.868, 13.089, 5.343], [9.605, 10.66, 12.513], [3.273, 5.717, 0.632], [2.95, 2.123, 13.75], [13.732, 2.496, 6.784], [13.16, 3.655, 8.35], [12.346, 4.338, 11.847], [11.529, 1.522, 2.687], [0.087, 12.224, 10.389], [6.031, 6.314, 10.89]], "Se": [[13.331, 8.588, 3.588], [0.367, 3.498, 2.76], [4.227, 2.045, 7.213], [10.367, 1.959, 6.89], [0.671, 13.653, 1.91], [7.336, 2.211, 10.572], [11.312, 5.002, 3.469], [7.375, 0.058, 6.683], [13.86, 0.396, 7.52], [7.844, 3.138, 1.225], [4.251, 2.322, 1.606], [2.714, 8.89, 13.54], [13.702, 6.179, 0.364], [6.885, 10.688, 8.39], [2.438, 10.53, 2.88], [9.229, 5.776, 2.644], [3.303, 9.268, 9.357], [10.377, 11.085, 3.891], [6.823, 5.394, 12.721], [12.887, 0.911, 12.675], [5.233, 7.897, 2.297], [0.531, 7.652, 10.997], [8.126, 8.226, 4.887], [6.953, 12.709, 11.627], [8.46, 9.006, 1.186], [5.219, 11.436, 0.799], [3.842, 12.377, 3.498]]}}, "run_times": ["melt and quench on a learned NEP in LAMMPS, and an anneal on PET-MAD-S 1.6, 6 runs (97 to 103 atoms): 1,103 to 1,350 s each on 4 vCPUs (AMD EPYC).", "r²SCAN+rVV10 relaxation in VASP, 6 runs (97 to 103 atoms): 967 to 2,750 s each on 16 vCPUs (AMD EPYC, Intel Xeon).", "r²SCAN response to a field in VASP, 2 runs (97 atoms): 1,512 to 1,513 s each on 16 vCPUs (Intel Xeon).", "r²SCAN+rVV10 force constants in VASP, 2 runs (97 atoms): 430 to 826 s each on 16 vCPUs (AMD EPYC, Intel Xeon).", "r²SCAN+rVV10 elastic constants in VASP, 5 runs (97 to 103 atoms): 663 to 1,364 s each on 16 vCPUs (AMD EPYC, Intel Xeon).", "HSE06 levels in VASP, 4 runs (97 to 103 atoms): 187 to 1,607 s each on 16 vCPUs (AMD EPYC, Intel Xeon).", "r²SCAN optical spectrum in VASP, 4 runs (97 to 103 atoms): 372 to 842 s each on 16 vCPUs (AMD EPYC, Intel Xeon).", "r²SCAN response to a field in VASP, with no result, 2 runs: 74 to 167 s each on 16 vCPUs (AMD EPYC, Intel Xeon).", "r²SCAN+rVV10 elastic constants in VASP, with no result: 416 s on 16 vCPUs (AMD EPYC)."]}